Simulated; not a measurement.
{"formula": "Mn2AuC", "space_group": "P6_3/mmc", "property": "Mössbauer parameters", "of": {"nucleus": "197Au"}, "method": {"name": "r²SCAN", "program": "dft", "known_error": "Those of linear gold(I) were 11 to 38% too small, and those of square-planar gold(III) up to 1.9 mm/s off, most of all where the measured one is near zero. These runs use the DFT code's usual PAW data, as the ground state did."}, "notes": ["The hyperfine field rests on the calculated magnetic order, leaves out its orbital and dipolar parts, which can be as large, and isn't given as a value. It has hardly been tested at this nucleus, and may be several times off.", "Spin–orbit coupling is left out, which can move the gradients at and beside Au. In our tests it moved some heavy elements' by next to nothing, and Bi's in Bi₂Se₃ by over half.", "The gradients are those of the magnetic state, whose order, uneven filling of the orbitals or slight distortion can give a site a gradient or an asymmetry that the structure's symmetry forbids.", "The remaining notes are on the crystal's structure and ground state.", "r²SCAN can give a metal moments that are too large, or that the real one lacks, and can choose the wrong order."], "structure": {"cell": {"a": 2.945, "c": 13.057}, "sites": [["Mn", "4f", "1/3", "2/3", 0.5813], ["Au", "2c", "1/3", "2/3", 0.25], ["C", "2a", 0, 0, 0]], "relaxed_in": "r²SCAN", "starting_structure": "a calculated one from the Open Quantum Materials Database"}, "values": {"sites": {"Au": {"isomer_shift_mm_per_s": null, "quadrupole_splitting_mm_per_s": -1.71, "Vzz_1e21_V_per_m2": -16.2, "asymmetry": 0, "Vzz_axis": "along c", "contact_hyperfine_field_T": null}}}, "ground_state": {"method": "r²SCAN", "program": "dft", "energy_above_hull_meV_per_atom": 153, "magnetic_order": "antiferromagnetic"}, "notes_on_the_results": {"notes": ["The parameters are for atoms at rest. Velocities are for the γ ray of 77.3 keV. The splitting has the sign of eQVzz, for the ground level's tabulated quadrupole moment Q of +547 mb (Stone, IAEA, INDC(NDS)-0833, 2021).", "At Au the isomer shift comes out as +2.35 mm/s.", "At Au the calculation gives a contact hyperfine field of zero.", "By Löwdin's projections in the DFT code, Au's d orbitals hold 9.69 electrons, and dxy + dx²−y² − (dxz + dyz)/2 − dz² is +0.04, with z along the axis of Vzz. These counts move charge from anions to cations, so they compare only between sites with like neighbours, and to about 0.03 electron. A positive imbalance makes Vzz more positive, but uneven p orbitals, which aren't counted, often outweigh it.", "The isomer shift is against a source in Pt, from the density at the nucleus by a straight line that is fitted to the measured shifts of 12 sites. It misses those by nearly a fifth of their range, so the shift isn't given as a value."]}, "run_times": {"this_property": ["r²SCAN single point with electric field gradients (8 atoms, 5,488 k-points, spin-polarised): 7.4 min on 4 vCPUs (Intel Xeon).", "r²SCAN single point with electric field gradients on a coarser k-mesh as a check (8 atoms, 2,420 k-points, spin-polarised): 3.2 min on 4 vCPUs (Intel Xeon).", "r²SCAN single point (8 atoms, 1,156 k-points, spin-polarised): 14 s on 16 vCPUs (AMD EPYC).", "Together these used 46 vCPU-minutes."]}}